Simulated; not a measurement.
{"formula": "Ti2Fe3Pt4", "space_group": "C2/m", "property": "electric field gradients and quadrupole couplings", "method": {"name": "r²SCAN", "program": "dft", "known_error": "These runs use the DFT code's usual PAW data, as the ground state did."}, "notes": ["The gradients are for atoms at rest. Vzz is the tensor's principal value of largest size. A coupling is the size of eQVzz/h, for the isotope's tabulated quadrupole moment Q (Stone, IAEA, INDC(NDS)-0833, 2021). A site's number counts its element's sites in the structure's order.", "Spin–orbit coupling is left out, which can move the gradients at and beside Pt. In our tests it moved some heavy elements' by next to nothing, and Bi's in Bi₂Se₃ by over half.", "The gradients are those of the magnetic state, whose order, uneven filling of the orbitals or slight distortion can give a site a gradient or an asymmetry that the structure's symmetry forbids. Where it makes a site's atoms differ, the largest is given. An NQR line leaves out the hyperfine field of that order, which would split it.", "The remaining notes are on the crystal's structure and ground state.", "r²SCAN puts the magnetic metals Cr, Fe and Co too low in energy beside many of their compounds, so one that has been made can seem unstable, most of all where that element is among its competing phases.", "r²SCAN can give a metal moments that are too large, or that the real one lacks, and can choose the wrong order."], "caution": "Some of these results are doubtful; see the notes after them.", "values": {"sites": {"Ti": {"Vzz_1e21_V_per_m2": 1.23, "asymmetry": 0.09, "isotope": "49Ti", "quadrupole_coupling_size_MHz": 7.35, "highest_NQR_line_MHz": 1.57}, "Fe1": {"Vzz_1e21_V_per_m2": 3.99, "asymmetry": 0.22}, "Fe2": {"Vzz_1e21_V_per_m2": 2.08, "asymmetry": 0.72}, "Pt1": {"Vzz_1e21_V_per_m2": -5.4, "asymmetry": 0.83, "Vzz_axis": "at 87° to its shortest bond (to Ti)"}, "Pt2": {"Vzz_1e21_V_per_m2": 6.11, "asymmetry": 0.84, "Vzz_axis": "at 46° to its shortest bond (to Ti)"}}}, "structure": {"cell": {"a": 8.61, "b": 3.825, "c": 8.166, "beta": 106.58}, "sites": [["Ti", "4i", 0.3363, 0, 0.7823], ["Fe", "2a", 0, 0, 0], ["Fe", "4i", 0.3355, 0, 0.4494], ["Pt", "4i", 0.0053, 0, 0.3346], ["Pt", "4i", 0.3314, 0, 0.1133]], "relaxed_in": "r²SCAN", "starting_structure": "a calculated one from the Alexandria database"}, "ground_state": {"method": "r²SCAN", "program": "dft", "energy_above_hull_meV_per_atom": 76, "magnetic_order": "ferromagnetic"}, "notes_on_the_results": {"notes": ["By Löwdin's projections in the DFT code, Pt1's d orbitals hold 8.98 electrons, and dxy + dx²−y² − (dxz + dyz)/2 − dz² is 0.00, with z along the axis of Vzz; Pt2's d orbitals hold 8.97 electrons, and dxy + dx²−y² − (dxz + dyz)/2 − dz² is −0.02, with z along the axis of Vzz. These counts move charge from anions to cations, so they compare only between sites with like neighbours, and to about 0.03 electron. A positive imbalance makes Vzz more positive, but uneven p orbitals, which aren't counted, often outweigh it.", "The gradient at Pt1 and Pt2 is what is left of large parts that cancel.", "At Ti, Fe1 and Fe2, a coarser mesh of k-points may change the gradient by up to a quarter, or by 0.04 × 10²¹ V/m² where it is small.", "We haven't compared a gradient at Pt1 and Pt2 with measurement, so the known error doesn't cover it.", "Where the asymmetry is near 1, Vzz's sign and axis say little."]}, "run_times": {"this_property": ["r²SCAN single point with electric field gradients (9 atoms, 3,456 k-points, spin-polarised): 5.1 min on 16 vCPUs (Intel Xeon).", "r²SCAN single point with electric field gradients on a coarser k-mesh as a check (9 atoms, 1,512 k-points, spin-polarised): 2.3 min on 16 vCPUs (Intel Xeon).", "r²SCAN single point (9 atoms, 675 k-points, spin-polarised): 52 s on 16 vCPUs (AMD EPYC).", "Together these used 2.2 vCPU-hours."]}}